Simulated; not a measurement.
{"formula": "Ni5Pt6Ga", "space_group": "Cmmm", "property": "orbital make-up of the electronic states", "method": {"name": "r²SCAN, with Löwdin's projections of the states", "program": "our DFT code", "known_error": "In our tests on 61 crystals, our DFT code and VASP agreed within 0.05 eV on a centre and 1 point on a share nine times in ten, but another choice of orbitals often changes a share by 10 to 60% of itself, and typically moves a centre by 0.1 eV, or by 0.3 for an early metal's d and 0.7 for a metal's p."}, "notes": ["Our DFT code projects the states on free atoms' orbitals, made orthogonal by Löwdin's method, and our own script averages over energy, so counts and shares are approximate.", "A shell's centre is the mean energy of the middle 80% of its filled states, over all its element's atoms, and its marks are the means around their 10% and 90% points. Its count includes its share of the bonds, so a formally empty shell has one too.", "Energies are from the Fermi level, and states are counted down to −12 eV, or −17 for Ga 4s and Ga 4p. A shell may have gaps between its marks, so its centre is a mean and needn't be a level. Weight in a distant band can pull a mark far out, and the centre too.", "Densities of states are of both spins, and are converged to about 5%, except beside narrow peaks and in dips. Those at the Fermi level are averaged over about 0.1 eV, so beside a steep edge they take in its tail.", "The rest of the states lies in shells that aren't named, such as most elements' outer s, or in no orbital, as between the atoms. Most metals' empty p shells aren't projected on, so their neighbours' counts and shares take in part of that weight.", "These states are calculated without spin–orbit coupling, which would split Pt 5d.", "The remaining notes are on the crystal's structure and ground state.", "r²SCAN can give a metal moments that are too large, or that the real one lacks, and can choose the wrong order."], "values": {"filled_shells": {"Ni 3d": {"electrons_per_atom": 8.7, "centre_eV": -2.03, "lower_mark_eV": -4.4, "upper_mark_eV": -0.6}, "Pt 5d": {"electrons_per_atom": 9.0, "centre_eV": -3.72, "lower_mark_eV": -6.0, "upper_mark_eV": -1.1}, "Ga 4s": {"electrons_per_atom": 1.2, "centre_eV": -7.69, "lower_mark_eV": -10.1, "upper_mark_eV": -1.8}, "Ga 4p": {"electrons_per_atom": 2.4, "centre_eV": -4.84, "lower_mark_eV": -7.8, "upper_mark_eV": -1.4}}, "states_at_the_fermi_level_per_eV_per_atom": 0.85, "mean_states_per_eV_per_atom_in_ranges_from_the_fermi_level": {"−1.5 to 0 eV": 1.46, "−0.3 to 0 eV": 0.84, "0 to 0.3 eV": 0.85, "0 to 1.5 eV": 0.53}, "shares_at_the_fermi_level_percent": {"Ni 3d": 59, "Pt 5d": 30, "Ga 4p": 2, "Ga 4s": 1, "the rest": 9}, "states_at_the_fermi_level_per_eV_per_atom_of_its_element": {"Ni 3d": 1.21, "Pt 5d": 0.51, "Ga 4s": 0.082, "Ga 4p": 0.17}}, "structure": {"cell": {"a": 3.875, "b": 11.594, "c": 7.129}, "sites": [["Ni", "2a", 0, 0, 0], ["Ni", "4i", 0, 0.3331, 0], ["Ni", "4j", 0, 0.331, 0.5], ["Pt", "4l", 0, 0.5, 0.2463], ["Pt", "8n", 0, 0.1675, 0.2492], ["Ga", "2d", 0, 0, 0.5]], "relaxed_in": "r²SCAN", "starting_structure": "a calculated one from the Alexandria database"}, "ground_state": {"method": "r²SCAN", "program": "our DFT code", "energy_above_hull_meV_per_atom": 5, "magnetic_order": "ferromagnetic"}, "notes_on_the_results": {"notes": ["Within 1.5 eV of the Fermi level the density of states, per eV and atom and averaged over about 0.1 eV, is highest (2.07) at −1.30 eV. Within 1.5 eV of the Fermi level it is lowest (0.23) at the upper end of that range."]}, "run_times": {"this_property": ["Our DFT code, r²SCAN single point with density of states (12 atoms, 500 k-points, 2,916-point k-mesh for the density of states, spin-polarised): 1.7 min on 16 vCPUs (AMD EPYC)."]}}